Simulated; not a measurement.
{"formula": "CaCu6Ga12", "space_group": "R-3m", "property": "orbital make-up of the electronic states", "method": {"name": "r²SCAN, with Löwdin's projections of the states", "program": "our DFT code", "known_error": "In our tests on 61 crystals, our DFT code and VASP agreed within 0.05 eV on a centre and 1 point on a share nine times in ten, but another choice of orbitals often changes a share by 10 to 60% of itself, and typically moves a centre by 0.1 eV, or by 0.3 for an early metal's d and 0.7 for a metal's p."}, "notes": ["Our DFT code projects the states on free atoms' orbitals, made orthogonal by Löwdin's method, and our own script averages over energy, so counts and shares are approximate.", "A shell's centre is the mean energy of the middle 80% of its filled states, over all its element's atoms, and its marks are the means around their 10% and 90% points. Its count includes its share of the bonds, so a formally empty shell has one too.", "Energies are from the Fermi level, and states are counted down to −12 eV, or −17 for Ga 4s and Ga 4p. A shell may have gaps between its marks, so its centre is a mean and needn't be a level. Weight in a distant band can pull a mark far out, and the centre too.", "Densities of states are of both spins, and are converged to about 5%, except beside narrow peaks and in dips. Those at the Fermi level are averaged over about 0.1 eV, so beside a steep edge they take in its tail.", "The rest of the states lies in shells that aren't named, such as most elements' outer s, or in no orbital, as between the atoms. Most metals' empty p shells aren't projected on, so their neighbours' counts and shares take in part of that weight.", "The empty d shell of Ca is projected on for the shares, and not for the counts.", "The d shell of Ca is wide enough to take in part of the neighbours' states, so its weight at the Fermi level can be too high."], "structure": {"cell": {"a": 11.119, "c": 8.622}, "sites": [["Ca", "3a", 0, 0, 0], ["Cu", "18h", 0.1413, 0.8587, 0.5702], ["Ga", "18g", 0.3867, 0, 0.5], ["Ga", "18h", 0.0837, 0.9163, 0.3107]], "relaxed_in": "r²SCAN", "starting_structure": "a calculated one from the Alexandria database"}, "values": {"filled_shells": {"Cu 3d": {"electrons_per_atom": 9.7, "centre_eV": -3.93, "lower_mark_eV": -4.9, "upper_mark_eV": -3.0}, "Ga 4s": {"electrons_per_atom": 1.2, "centre_eV": -6.46, "lower_mark_eV": -10.3, "upper_mark_eV": -1.4}, "Ga 4p": {"electrons_per_atom": 2.3, "centre_eV": -4.07, "lower_mark_eV": -8.9, "upper_mark_eV": -0.8}}, "states_at_the_fermi_level_per_eV_per_atom": 0.27, "mean_states_per_eV_per_atom_in_ranges_from_the_fermi_level": {"−1.5 to 0 eV": 0.31, "−0.3 to 0 eV": 0.3, "0 to 0.3 eV": 0.3, "0 to 1.5 eV": 0.35}, "shares_at_the_fermi_level_percent": {"Ga 4p": 56, "Ga 4s": 22, "Cu 3d": 11, "Ca 3d": 3, "the rest": 8}, "states_at_the_fermi_level_per_eV_per_atom_of_its_element": {"Ca 3d": 0.17, "Cu 3d": 0.096, "Ga 4s": 0.094, "Ga 4p": 0.24}}, "ground_state": {"method": "r²SCAN", "program": "our DFT code", "energy_above_hull_meV_per_atom": 124, "magnetic_order": "none"}, "notes_on_the_results": {"notes": ["Within 1.5 eV of the Fermi level the density of states, per eV and atom and averaged over about 0.1 eV, is highest (0.40) at +0.55 eV. Within 1.5 eV of the Fermi level it is lowest (0.24) at −0.50 eV."]}, "run_times": {"this_property": ["Our DFT code, r²SCAN single point with density of states, 2 runs (19 atoms, 6×6×6 k-mesh, 10×10×10 k-mesh for the density of states): 53 to 67 s each on 16 vCPUs (Intel Xeon).", "Of these, the runs added for the analysis of the shells (methods run: r²SCAN) used 14 vCPU-minutes.", "Of these, the runs added for the analysis of the Fermi level (methods run: r²SCAN) used 18 vCPU-minutes.", "A calculation may also rest on runs that weren't added for it."]}}